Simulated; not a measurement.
{"what": "The passage of one Sn atom through monolayer 1H-MoTe₂ with one Mo vacancy.", "series": ["Metals through monolayer 1H-MoTe₂ with one Mo vacancy (the metal changes)", "Sn through openings in monolayer 1H-MoTe₂ (the opening changes)", "Sn through sheets with one metal vacancy (the sheet changes)"], "method": "Plane-wave PAW DFT in our DFT code, with a smooth cutoff about 450 eV, Gaussian smearing of 0.01 eV, a dipole correction and a search for lower electronic states at each minimum and top. Structures, and every value that names no other method, are from r²SCAN+rVV10 on Γ alone, at its own lattice constant. The values of HSE06+rVV10, rev-vdW-DF2, RPBE are single points at those structures, and not their own minima or saddles. HSE06's rVV10 has our DFT code's own fitted damping. RPBE has no dispersion. VASP 6.6.1 repeated r²SCAN+rVV10's single points with its own PAW datasets, at 600 eV. Each value under energies includes the change that r²SCAN+rVV10 gave on a Γ-centred 3×3 k-mesh. The periodic cell is neutral, with one guest, and the sheet free-standing, with no substrate, metal film or field. Energies are static, with no zero-point or thermal terms, and with collinear spin and no spin–orbit coupling.", "search": "The learned potential PET-MAD-S 1.6 proposed the structures: it dropped the atom on up to ten spots of each face (or of one, where they're alike) and put it at 16 random places in the sheet, all within 2.6 Å of the defect's middle, and relaxed 2 ways through, of which 1 had its minima relaxed in DFT. The minima and tops given here were then relaxed in r²SCAN+rVV10, with every atom free and the cell fixed, the tops by a climbing elastic band. The atom was also dropped into the widest channel in r²SCAN+rVV10 itself. The path is the lowest over all those hops, which may be joined through copies by symmetry. Hops that looked far lower than the highest weren't climbed. No path was tried on which the atom stays behind in place of one of the sheet's, so a lower route may exist.", "lab_check": "The barriers are unchecked, as we found no measured one for a metal's passage through a known opening. Against related measurements, mostly on supported sheets or bulk crystals, r²SCAN+rVV10 missed two of our marks. Taking a top under the free atom's energy plus 0.3 eV as passable, it gave 4 of 5 reported outcomes (3 of them inferred with DFT's help), but not the only one that was blocked, Au at bilayer silica. For K on graphene it gave a binding 46% (0.46 eV) stronger, and a height just over 7% lower, than those on graphite, against marks of 25% and 7%. It met our marks on 6 bond lengths in graphene's holes (1.2% off on average; 4 are EXAFS fits of N-doped carbon powders) and on adatoms' sites and magnetism (5 of 6 right, but not Co's site).", "known_errors": "The search can miss a lower path or minimum. A second one, with other random starts and twice the effort, moved 5 of 58 random cases' barriers by over 0.1 eV: one down by 0.4 eV (53%), and four up by 8 to 14%. Another learned potential led DFT to a barrier over 0.1 eV lower in 2 of 27 (by 4 to 5%), and to such a deeper minimum in 1 of 28 (by 7% of its binding). Cells about twice as large moved 10 barriers by 0.05 eV on average (1.5% of their mean, but 45% of the smallest), and their binding energies by up to 7%, though the cases that depend most on the k-mesh weren't among them. In 4 cases VASP, on the same structures, differed by up to 0.02 eV in the barrier (at most 8%) and up to 0.13 eV in the binding energy (29% of that one).", "definitions": "A minimum counts if the guest has pulled none of the sheet's atoms from its place and lies within 3.4 Å of the defect's axis, or else only where no other was found. A landing is the lowest such one that an atom dropped from that side relaxed into, which can lie within the sheet, or at which the proposed paths stopped at over 2.3 Å from the middle on that side, if the way from there has the same top. A barrier is the path's top over that landing, so it leaves out the energy to get away again afterwards. The binding energy is the free atom's and the empty sheet's, less that of the deepest minimum that counts, which needn't lie on the path. A height is over the sheet's middle plane, as that lies about the atom. The solid metal is β-Sn.", "empty_sheet": {"cell": "Te42Mo20", "unstrained_lattice_constant_A": 3.54, "faces_are_alike": true, "widest_straight_channel_radius_to_the_nuclei_A": 2.06, "cell_moment_muB": {"r²SCAN+rVV10": 4.0, "HSE06+rVV10": 4.0, "rev-vdW-DF2": 4.0, "RPBE": 4.0, "r²SCAN+rVV10 in VASP": 4.0}, "highest_filled_and_lowest_empty_level_from_the_upper_vacuum_eV": {"r²SCAN+rVV10": [-4.87, -4.43], "HSE06+rVV10": [-5.09, -4.28]}, "about": "This is the lowest form that was found from starts near the plain cut. One whose atoms have hopped to other sites could be lower.", "largest_move_as_the_opening_relaxed_A": 0.32}, "free_atom_moment_muB": {"r²SCAN+rVV10": 2.0, "HSE06+rVV10": 2.0, "rev-vdW-DF2": 2.0, "RPBE": 2.0, "r²SCAN+rVV10 in VASP": 2.0}, "outcome": "A trap lies on the path, out of which the atom has to climb about 2.0 eV in r²SCAN+rVV10, more than the barrier from above. In r²SCAN+rVV10 the opening holds the atom 3.0 eV more tightly than the perfect sheet does, so getting away costs more than passing.", "energies": {"barrier_from_above_eV": {"r²SCAN+rVV10": 0.54, "HSE06+rVV10": 0.26, "rev-vdW-DF2": 0.63, "RPBE": 0.76, "r²SCAN+rVV10 in VASP": 0.56}, "binding_energy_eV": {"r²SCAN+rVV10": 4.2, "HSE06+rVV10": 4.79, "rev-vdW-DF2": 4.0, "RPBE": 3.2, "r²SCAN+rVV10 in VASP": 4.12}, "top_over_the_free_atom_eV": {"r²SCAN+rVV10": -2.27, "HSE06+rVV10": -2.71, "rev-vdW-DF2": -2.18, "RPBE": -1.44, "r²SCAN+rVV10 in VASP": -2.2}, "top_over_the_deepest_minimum_eV": {"r²SCAN+rVV10": 1.93, "HSE06+rVV10": 2.09, "rev-vdW-DF2": 1.82, "RPBE": 1.77, "r²SCAN+rVV10 in VASP": 1.93}, "deepest_minimum_over_the_solid_metal_eV": {"r²SCAN+rVV10": -0.81}, "top_over_the_solid_metal_eV": {"r²SCAN+rVV10": 1.12}, "deepest_minimum_over_an_adatom_on_the_perfect_sheet_eV": {"r²SCAN+rVV10": -3.0, "HSE06+rVV10": -3.56, "rev-vdW-DF2": -2.82, "RPBE": -2.5}, "top_over_an_adatom_on_the_perfect_sheet_eV": {"r²SCAN+rVV10": -1.06, "HSE06+rVV10": -1.48, "rev-vdW-DF2": -1.0, "RPBE": -0.74}}, "agreement": {"barrier_from_above": "The 4 functionals span 0.50 eV (93% of r²SCAN+rVV10's value), and agree on the sign.", "binding_energy": "The 4 functionals span 1.59 eV (38% of r²SCAN+rVV10's value), and agree on the sign.", "top_over_the_free_atom": "The 4 functionals span 1.27 eV (56% of r²SCAN+rVV10's value), and agree on the sign."}, "landing_from_above": {"height_A": 3.18, "nearest_neighbours_A": {"Te": [2.82, 2.82, 2.82]}, "guest_hirshfeld_moment_muB": 0.0, "guest_bader_charge_e": 0.56, "largest_move_of_a_sheet_atom_A": 0.75, "cell_moment_muB": {"r²SCAN+rVV10": 0.0, "HSE06+rVV10": 0.0, "rev-vdW-DF2": 0.0, "RPBE": 0.0, "r²SCAN+rVV10 in VASP": 0.0}, "highest_filled_and_lowest_empty_level_from_the_upper_vacuum_eV": {"r²SCAN+rVV10": [-4.83, -4.41], "HSE06+rVV10": [-5.1, -4.36]}}, "deepest_minimum": {"height_A": 0.0, "nearest_neighbours_A": {"Te": [2.89, 2.89, 2.89, 2.89, 2.91, 2.91]}, "guest_hirshfeld_moment_muB": 0.0, "guest_bader_charge_e": 0.86, "largest_move_of_a_sheet_atom_A": 0.46, "cell_moment_muB": {"r²SCAN+rVV10": 0.0, "HSE06+rVV10": 0.0, "rev-vdW-DF2": 2.0, "RPBE": 2.0, "r²SCAN+rVV10 in VASP": 0.0}, "highest_filled_and_lowest_empty_level_from_the_upper_vacuum_eV": {"r²SCAN+rVV10": [-4.87, -4.52], "HSE06+rVV10": [-5.18, -4.39]}}, "top_of_the_path": {"height_A": 2.02, "nearest_neighbours_A": {"Te": [2.67, 2.68, 2.68]}, "guest_hirshfeld_moment_muB": 0.24, "guest_bader_charge_e": 0.57, "largest_move_of_a_sheet_atom_A": 1.03, "cell_moment_muB": {"r²SCAN+rVV10": 0.0, "HSE06+rVV10": 0.0, "rev-vdW-DF2": 2.0, "RPBE": 0.0, "r²SCAN+rVV10 in VASP": 0.0}, "highest_filled_and_lowest_empty_level_from_the_upper_vacuum_eV": {"r²SCAN+rVV10": [-4.61, -4.19], "HSE06+rVV10": [-4.82, -4.18]}, "energy_of_bending_the_sheet_alone_eV": 1.68}, "path": {"about": "From above to below, in r²SCAN+rVV10, without the finer mesh. Energies count from the landing from above, and the images' include the smearing's entropy.", "steps": [{"minimum_eV": 0.0, "height_A": 3.18, "nearest_neighbours_A": {"Te": [2.82, 2.82, 2.82]}}, {"hop": "climbed", "top_eV": 0.55, "images_height_A": [3.18, 2.73, 2.02, 0.99, 0.37, 0.0], "images_eV": [0.0, 0.31, 0.55, -0.49, -1.25, -1.47], "images_cell_moment_muB": [0.0, 0.0, 0.0, 0.0, 0.0, 0.0]}, {"minimum_eV": -1.47, "height_A": 0.0, "nearest_neighbours_A": {"Te": [2.89, 2.89, 2.89, 2.89, 2.91, 2.91]}}, {"hop": "a copy of another by symmetry", "top_eV": 0.55, "images_height_A": [-0.0, -0.37, -0.99, -2.02, -2.73, -3.18], "images_eV": [-1.47, -1.25, -0.49, 0.55, 0.31, 0.0], "images_cell_moment_muB": [0.0, 0.0, 0.0, 0.0, 0.0, 0.0]}, {"minimum_eV": 0.0, "height_A": -3.18, "nearest_neighbours_A": {"Te": [2.82, 2.82, 2.82]}}], "crosses_this_far_from_the_axis_A": 0.0}, "structures": {"about": "Cartesian positions in Å, from r²SCAN+rVV10, of the guest and of 24 of the sheet's atoms about its way.", "cell": [[15.928, 3.065, 0.0], [-10.619, 12.261, 0.0], [0.0, 0.0, 18.0]], "empty": ["Te 1.80 -1.00 1.67", "Te 1.80 -1.00 -1.67", "Mo -1.86 3.22 0.00", "Te 0.00 1.91 1.51", "Te 0.00 1.90 -1.51", "Te -1.76 5.14 1.86", "Te -1.76 5.14 -1.86", "Mo 3.71 -0.03 0.00", "Mo 1.85 3.23 0.00", "Te 3.54 2.03 1.79", "Te 3.54 2.03 -1.79", "Te 1.76 5.15 1.86", "Te 1.76 5.15 -1.86", "Te -3.57 -4.09 1.83", "Te -3.57 -4.09 -1.83", "Mo -1.83 -3.14 0.00", "Te 0.00 -4.06 1.80", "Te 0.00 -4.06 -1.80", "Mo -3.72 -0.03 0.00", "Te -1.80 -1.00 1.67", "Te -1.80 -1.00 -1.67", "Te -3.55 2.03 1.79", "Te -3.55 2.03 -1.79", "Mo 1.83 -3.14 0.00"], "landing_from_above": ["Sn -0.01 0.01 3.37", "Te 2.14 -1.24 2.06", "Te 1.59 -0.92 -1.42", "Mo -1.82 3.18 0.02", "Te 0.01 2.47 2.00", "Te 0.00 1.98 -1.54", "Te -1.81 5.22 1.79", "Te -1.78 5.12 -1.85", "Mo 3.62 0.04 0.07", "Mo 1.86 3.16 0.05", "Te 3.57 2.08 1.85", "Te 3.50 2.03 -1.79", "Te 1.82 5.23 1.79", "Te 1.77 5.10 -1.83", "Te -3.61 -4.18 1.79", "Te -3.52 -4.08 -1.84", "Mo -1.79 -3.20 0.06", "Te 0.00 -4.14 1.85", "Te 0.01 -4.05 -1.79", "Mo -3.65 -0.02 0.02", "Te -2.13 -1.25 2.00", "Te -1.70 -1.00 -1.54", "Te -3.53 2.04 1.80", "Te -3.49 2.01 -1.80", "Mo 1.79 -3.16 0.07"], "deepest_minimum": ["Sn 0.01 0.01 0.00", "Te 1.97 -1.13 1.79", "Te 1.97 -1.13 -1.79", "Mo -1.84 3.25 0.00", "Te 0.00 2.27 1.79", "Te 0.00 2.27 -1.79", "Te -1.79 5.19 1.86", "Te -1.79 5.19 -1.85", "Mo 3.75 -0.04 0.00", "Mo 1.83 3.27 0.00", "Te 3.52 2.05 1.77", "Te 3.52 2.05 -1.77", "Te 1.79 5.21 1.85", "Te 1.79 5.21 -1.85", "Te -3.60 -4.15 1.86", "Te -3.60 -4.15 -1.86", "Mo -1.90 -3.24 0.00", "Te 0.01 -4.07 1.78", "Te 0.01 -4.07 -1.78", "Mo -3.76 -0.04 0.00", "Te -1.98 -1.15 1.79", "Te -1.98 -1.14 -1.79", "Te -3.53 2.03 1.78", "Te -3.53 2.03 -1.78", "Mo 1.91 -3.22 0.00"], "top_of_the_path": ["Sn 0.00 0.07 2.23", "Te 2.27 -1.34 2.04", "Te 1.73 -1.00 -1.52", "Mo -1.81 3.27 0.09", "Te 0.00 2.74 2.11", "Te 0.00 1.93 -1.39", "Te -1.84 5.32 1.84", "Te -1.77 5.13 -1.85", "Mo 3.71 -0.06 0.04", "Mo 1.79 3.28 0.08", "Te 3.54 2.05 1.79", "Te 3.45 2.02 -1.73", "Te 1.84 5.33 1.83", "Te 1.76 5.14 -1.85", "Te -3.62 -4.22 1.79", "Te -3.52 -4.08 -1.84", "Mo -1.80 -3.21 0.06", "Te 0.02 -4.16 1.84", "Te 0.02 -4.05 -1.79", "Mo -3.71 -0.07 0.04", "Te -2.26 -1.34 2.03", "Te -1.73 -1.01 -1.53", "Te -3.56 2.03 1.80", "Te -3.46 2.00 -1.73", "Mo 1.82 -3.20 0.06"]}, "run_times": ["relaxation with r²SCAN+rVV10 in our DFT code (3 atoms): 9 s on 8 vCPUs (AMD EPYC).", "starting structures, relaxed by the learned potential PET-MAD-S 1.6 (62 atoms): 40 s on 4 vCPUs (AMD EPYC).", "r²SCAN+rVV10 relaxations in our DFT code, with searches for lower electronic states, 26 runs (62 to 63 atoms): 270 to 3,205 s each on 16 vCPUs (AMD EPYC, Intel Xeon).", "a search for resting places and paths, by the learned potential PET-MAD-S 1.6 (63 atoms): 240 s on 8 vCPUs (AMD EPYC).", "r²SCAN+rVV10 climbing elastic band in our DFT code, with a search for lower electronic states at its top (63 atoms): 2,373 s on 16 vCPUs (Intel Xeon).", "single points in our DFT code, with searches for lower electronic states, by r²SCAN+rVV10, rev-vdW-DF2, RPBE, 5 runs (1 to 63 atoms): 136 to 2,861 s each on 16 vCPUs (AMD EPYC, Intel Xeon).", "HSE06+rVV10 single point in our DFT code, started from r²SCAN+rVV10's, with searches for lower electronic states, 3 runs (63 atoms): 101 to 112 s each on one H100.", "single points in our DFT code, with searches for lower electronic states, by r²SCAN+rVV10 (62 atoms): 1,379 s on 16 vCPUs (Intel Xeon).", "HSE06+rVV10 single point in our DFT code, started from r²SCAN+rVV10's, with searches for lower electronic states, 2 runs (1 to 62 atoms): 23 to 86 s each on one H200.", "r²SCAN+rVV10 relaxation of the solid metal in our DFT code (2 atoms): 20 s on 8 vCPUs (AMD EPYC)."]}